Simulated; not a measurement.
{"formula": "C14H10ClNO2", "space_group": "P-1", "property": "spin–orbit splittings at the band edges", "method": {"name": "r²SCAN with spin–orbit coupling", "program": "dft", "known_error": "In our tests on 11 semiconductors with no atom heavier than tellurium, r²SCAN's split-off energies were typically 5% under the measured ones (in Carrier and Wei, arXiv:cond-mat/0403409), while its gaps are usually too narrow, and its spin splittings have had only one test against measurement (Sakano et al., arXiv:1205.3005)."}, "notes": ["The bands, and so the gap, were made self-consistent with spin–orbit coupling, with no atom moved.", "The crystal has an inversion, which with time reversal keeps every level twofold, so no band's spins are split.", "The remaining notes are on the crystal's structure and ground state.", "In a crystal of molecules, the gap in r²SCAN+rVV10 was typically 35 to 45% narrower than by G₀W₀ in our tests."], "values": {"r²SCAN_gap_without_the_coupling_eV": 3.94, "r²SCAN_gap_with_the_coupling_eV": 3.94, "valence_top_at": "Γ", "conduction_bottom_at": "Γ", "valence_spin_splitting_meV": 0, "valence_spin_splitting_coefficient_α_eV_Å": 0, "conduction_spin_splitting_meV": 0, "conduction_spin_splitting_coefficient_α_eV_Å": 0}, "structure": {"cell": {"a": 5.725, "b": 8.587, "c": 12.289, "alpha": 76.83, "beta": 84.52, "gamma": 73.78}, "sites": [["C", "2i", 0.0147, 0.3574, 0.1638], ["C", "2i", 0.038, 0.0533, 0.6548], ["C", "2i", 0.0543, 0.1586, 0.5518], ["C", "2i", 0.0979, 0.3038, 0.8472], ["C", "2i", 0.1016, 0.5898, 0.2116], ["C", "2i", 0.1595, 0.4193, 0.2179], ["C", "2i", 0.154, 0.7295, 0.4965], ["C", "2i", 0.1795, 0.7838, 0.9117], ["C", "2i", 0.1874, 0.5322, 0.892], ["C", "2i", 0.1863, 0.9429, 0.2897], ["C", "2i", 0.2074, 0.0459, 0.1741], ["C", "2i", 0.2503, 0.3635, 0.8999], ["C", "2i", 0.3793, 0.7256, 0.4417], ["C", "2i", 0.3952, 0.8326, 0.3394], ["H", "2i", 0.1353, 0.1714, 0.853], ["H", "2i", 0.1413, 0.6469, 0.5769], ["H", "2i", 0.2019, 0.9675, 0.6921], ["H", "2i", 0.2299, 0.152, 0.5089], ["H", "2i", 0.1934, 0.9771, 0.1111], ["H", "2i", 0.2146, 0.6381, 0.2539], ["H", "2i", 0.3837, 0.0738, 0.1593], ["H", "2i", 0.4076, 0.2823, 0.9452], ["H", "2i", 0.4286, 0.1714, 0.7027], ["H", "2i", 0.4565, 0.36, 0.5211], ["O", "2i", 0.2438, 0.8915, 0.9396], ["O", "2i", 0.3048, 0.6197, 0.9378], ["N", "2i", 0.0174, 0.2013, 0.149], ["Cl", "2i", 0.4044, 0.291, 0.2956]], "relaxed_in": "r²SCAN+rVV10", "starting_structure": "a measured one from the Crystallography Open Database"}, "ground_state": {"method": "r²SCAN+rVV10", "program": "dft", "energy_above_hull_meV_per_atom": 255, "magnetic_order": "none"}, "notes_on_the_results": {"notes": ["Without the coupling, neither edge is a threefold level that lies clear of the other bands, so no split-off energy is given."]}, "run_times": {"this_property": ["r²SCAN single point, 2 runs (56 atoms): 15 s (24 k-points) and 47 s (96 k-points) on 16 vCPUs (Intel Xeon).", "r²SCAN single point with band energies, 2 runs (56 atoms, 24 k-points): 19 s (bands at 37 k-points) and 31 s (bands at 109 k-points) on 16 vCPUs (Intel Xeon).", "r²SCAN+SOC single point with band energies (56 atoms, 24 k-points, with a search for the band edges over many further k-points): 30 s on 16 vCPUs (Intel Xeon).", "Together these used 38 vCPU-minutes."]}}